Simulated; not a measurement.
{"formula": "FrYbCdTe3", "space_group": "Cmcm", "property": "orbital make-up of the electronic states", "method": {"name": "r²SCAN+rVV10, with Löwdin's projections of the states", "program": "our DFT code", "known_error": "In our tests on 61 crystals, our DFT code and VASP agreed within 0.05 eV on a centre and 1 point on a share nine times in ten, but another choice of orbitals often changes a share by 10 to 60% of itself, and typically moves a centre by 0.1 eV, or by 0.3 for an early metal's d and 0.7 for a metal's p."}, "notes": ["Our DFT code projects the states on free atoms' orbitals, made orthogonal by Löwdin's method, and our own script averages over energy, so counts and shares are approximate.", "A shell's centre is the mean energy of the middle 80% of its filled states, over all its element's atoms, and its marks are the means around their 10% and 90% points. Its count includes its share of the bonds, so a formally empty shell has one too.", "In our tests against measurement (in arXiv:1505.05245 and arXiv:2007.11150), r²SCAN put the d states of Zn and Cd 1.6 to 3.2 eV too high.", "Energies are from the Fermi level, and states are counted down to −12 eV, or −17 for Yb 5d, Cd 4d, Te 5s and Te 5p. A shell may have gaps between its marks, so its centre is a mean and needn't be a level. Weight in a distant band can pull a mark far out, and the centre too.", "Densities of states are of both spins, and are converged to about 5%, except beside narrow peaks and in dips. Those at the Fermi level are averaged over about 0.1 eV, so beside a steep edge they take in its tail.", "The empty d shell of Fr isn't projected on, though those of Ca, Sr and Ba are. So the other atoms' figures take in part of that weight, and can read up to about a fifth higher than they would beside one of those three.", "The rest of the states lies in shells that aren't named, such as most elements' outer s, or in no orbital, as between the atoms. Most metals' empty p shells aren't projected on, so their neighbours' counts and shares take in part of that weight.", "The d shell of Yb is wide enough to take in part of the neighbours' states, so its weight in the filled states and at the Fermi level can be too high.", "These states are calculated without spin–orbit coupling, which would split Te 5p and Yb 4f.", "The remaining notes are on the crystal's structure and ground state.", "Nearly all the compounds of Fr from which the hull is built are copies of like elements' compounds, so a missing competing phase is likelier than usual.", "r²SCAN binds trivalent Yb too weakly, by about 0.6 eV for each Yb atom beyond its usual error, and divalent YbCl₂ by 0.4, in our tests against measurement. It also puts Yb's filled 4f levels too high, which narrows the gap of a compound of divalent Yb or closes it.", "r²SCAN+rVV10 can give a metal moments that are too large, or that the real one lacks, and can choose the wrong order."], "caution": "The crystal's structure or ground state is in some doubt; see the notes after the results.", "structure": {"cell": {"a": 4.473, "b": 17.136, "c": 11.713}, "sites": [["Fr", "4c", 0, 0.2519, 0.25], ["Yb", "4a", 0, 0, 0], ["Cd", "4c", 0, 0.541, 0.25], ["Te", "4c", 0, 0.9373, 0.25], ["Te", "8f", 0, 0.3784, 0.5432]], "relaxed_in": "r²SCAN+rVV10", "starting_structure": "a guess, made by putting other elements into another crystal's structure, with its cell estimated from like compounds, by learned potentials and a fit to DFT's volumes"}, "values": {"filled_shells": {"Yb 5d": {"electrons_per_atom": 2.0, "centre_eV": null, "lower_mark_eV": null, "upper_mark_eV": -0.9}, "Yb 4f": {"electrons_per_atom": 13.5, "centre_eV": -1.2, "lower_mark_eV": -1.7, "upper_mark_eV": -0.6}, "Cd 4d": {"electrons_per_atom": 10.0, "centre_eV": -8.35, "lower_mark_eV": -8.8, "upper_mark_eV": -8.2}, "Te 5s": {"electrons_per_atom": 1.7, "centre_eV": -10.34, "lower_mark_eV": -10.9, "upper_mark_eV": -7.6}, "Te 5p": {"electrons_per_atom": 4.8, "centre_eV": -1.61, "lower_mark_eV": -3.4, "upper_mark_eV": -0.5}}, "states_at_the_fermi_level_per_eV_per_atom": 0.67, "mean_states_per_eV_per_atom_in_ranges_from_the_fermi_level": {"−1.5 to 0 eV": 2.25, "−0.3 to 0 eV": 0.48, "0 to 0.3 eV": 0.52, "0 to 1.5 eV": 0.1}, "shares_at_the_fermi_level_percent": {"Yb 4f": 60, "Te 5p": 37, "Yb 5d": 1, "the rest": 2}, "states_at_the_fermi_level_per_eV_per_atom_of_its_element": {"Yb 5d": 0.042, "Yb 4f": 2.4, "Cd 4d": 0.014, "Te 5s": 0.004, "Te 5p": 0.49}}, "ground_state": {"method": "r²SCAN+rVV10", "program": "our DFT code", "energy_above_hull_meV_per_atom": 16, "magnetic_order": "antiferromagnetic"}, "notes_on_the_results": {"notes": ["Part of Yb 5d lies far down, among the s bands, which pull its lower mark down to −10.5 eV, and can pull its centre too, which comes out at −3.68 eV, so neither is given as a value.", "Within 1.5 eV of the Fermi level the density of states, per eV and atom and averaged over about 0.1 eV, is highest (5.71) at −1.35 eV. It stays above half of that from −1.48 to −1.12 eV. Within 1.5 eV of the Fermi level it is lowest (0.000) at +1.35 eV.", "The remaining notes are on the crystal's structure and ground state.", "With an open 4f shell on Yb, the crystal may really have a gap: in our tests r²SCAN left none in NaYbS₂, to which HSE06 gave 2.2 eV.", "Spin–orbit coupling takes the ground state's density of states at the Fermi level from 0.67 to 0.80 per eV per atom."]}, "run_times": {"this_property": ["Our DFT code, r²SCAN+rVV10 single point with density of states (24 atoms, 100 k-points, 8×8×8 k-mesh for the density of states, spin-polarised): 32 min on 16 vCPUs (Intel Xeon)."]}}